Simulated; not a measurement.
{"formula": "SrPb(OH)2Br2", "space_group": "Cm", "property": "band gap under pressure", "method": {"name": "r²SCAN, from cells of slightly less and more volume with the shape and atoms relaxed, at 0 K", "program": "dft", "known_error": "In our tests of r²SCAN on nine mostly stiff crystals without moments, the gap's dE/d ln V was on average 1.0 eV from the measured one and its dE/dP 7 meV per GPa, though a soft crystal's error per GPa can be many times that."}, "notes": ["The slopes leave out spin–orbit coupling, which can change them.", "The remaining notes are on the crystal's structure and ground state.", "The gap in r²SCAN is typically 20 to 30% too narrow, by our tests.", "With spin–orbit coupling a gap in r²SCAN is usually too narrow, so it needn't be nearer the real one than the gap without."], "caution": "Some of these results are doubtful; see the notes after them.", "structure": {"cell": {"a": 11.566, "b": 4.08, "c": 7.511, "beta": 118.02}, "sites": [["Sr", "2a", 0, 0, 0], ["Pb", "2a", 0.3495, 0, 0.4991], ["O", "2a", 0.3748, 0, 0.8259], ["O", "2a", 0.968, 0, 0.6447], ["H", "2a", 0.0389, 0, 0.6109], ["H", "2a", 0.2933, 0, 0.8321], ["Br", "2a", 0.5858, 0, 0.3902], ["Br", "2a", 0.7287, 0, 0.0396]], "relaxed_in": "r²SCAN", "starting_structure": "a calculated one from the Open Quantum Materials Database"}, "values": {"gap_slope_with_pressure_meV_per_GPa": -27.1, "gap_slope_with_log_volume_eV": 0.76, "least_direct_gap_slope_with_log_volume_eV": 0.46, "hydrostatic_bulk_modulus_GPa": 28.0}, "ground_state": {"method": "r²SCAN", "program": "dft", "energy_above_hull_meV_per_atom": 0, "band_gap_eV": 3.69, "band_gap_with_spin_orbit_eV": 3.24, "magnetic_order": "none"}, "notes_on_the_results": {"notes": ["With 2% less and more volume (steps of 0.02 in ln V), and the shape and atoms relaxed, the pressure changes by +0.59 and −0.53 GPa, which is a bulk modulus of 28.0 GPa. Each 1% of volume changes a by 0.28%, b by 0.22% and c by 0.32%, and the angles too.", "The r²SCAN gap changes by −18 meV when squeezed and by +13 meV when stretched, so dE/d ln V is 0.76 eV and dE/dP is −27.1 meV per GPa.", "The least direct gap changes by −11 meV when squeezed and by +8 meV when stretched, so its dE/d ln V is 0.46 eV and its dE/dP is −16.3 meV per GPa.", "A slope of under 1 eV in the volume is within the method's error, so even its sign is unsure."]}, "run_times": {"this_property": ["r²SCAN relaxation in a fixed cell, 7 runs (8 atoms, 240 k-points): from 4 s (1 step) to 26 s (5 steps) on 16 vCPUs, summing to 98 s.", "r²SCAN single point with band energies, 3 runs (8 atoms, 60 k-points): from 15 s (bands at 63 k-points) to 21 s (bands at 66 k-points) on 4 vCPUs (Intel Xeon), summing to 56 s.", "Together these used 30 vCPU-minutes."]}}